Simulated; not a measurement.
{"formula": "Tl2TeO3", "space_group": "Pban", "property": "Bader charges", "method": {"name": "r²SCAN+rVV10, with Bader's analysis of the density", "program": "our DFT code", "known_error": "In our tests on over 100 crystals, our DFT code's and VASP's mean charges of an element differed by 0.01 e in the median, and by about 0.3 e at most, in perchlorates, where our DFT code's match a calculation with all the electrons."}, "notes": ["A Bader charge is not an oxidation state: in a salt it's usually smaller, and in an alloy it also counts how the atoms share the space.", "Our own script averages the atoms' charges, and gives any maximum of the density on a bond between two like atoms of a non-metal or metalloid to those atoms.", "The values leave out spin–orbit coupling.", "The remaining notes are on the crystal's structure and ground state.", "The gap in r²SCAN+rVV10 is typically 20 to 30% too narrow, by our tests."], "structure": {"origin_choice": 2, "cell": {"a": 10.94, "b": 16.508, "c": 5.194}, "sites": [["Tl", "8m", 0.1227, 0.167, 0.2473], ["Tl", "8m", 0.1352, 0.0052, 0.7619], ["Te", "8m", 0.1149, 0.6645, 0.7595], ["O", "8m", 0.0522, 0.1893, 0.7198], ["O", "8m", 0.1035, 0.5535, 0.6847], ["O", "8m", 0.1107, 0.656, 0.1216]], "relaxed_in": "r²SCAN+rVV10", "starting_structure": "a measured one from the Crystallography Open Database"}, "values": {"mean_charges_e": {"Tl": 0.72, "Te": 2.25, "O": -1.23}, "mean_basin_volumes_Å3": {"Tl": 27.3, "Te": 18.8, "O": 14.7}}, "ground_state": {"method": "r²SCAN+rVV10", "program": "our DFT code", "energy_above_hull_meV_per_atom": 0, "magnetic_order": "none"}, "run_times": {"this_property": ["Our DFT code, r²SCAN+rVV10 single point with Bader charges (48 atoms, 48 k-points): 52 s on 16 vCPUs (Intel Xeon)."]}}